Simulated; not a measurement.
{"formula": "CeB2O4Cl", "space_group": "P-1", "property": "effective masses", "method": {"name": "r²SCAN+U without spin–orbit coupling or phonons, as the bare bands' conductivity masses, averaged over each edge's carriers at 300 K", "program": "The DFT code and BoltzTraP2 26.3.1"}, "notes": ["A carrier's mass is the harmonic mean over directions.", "The distance to the next band is the least at one k-point, among the states within 0.1 eV of the edge.", "A density-of-states mass is that of one band with both spins which would hold as many carriers.", "The moments are held in their order, which a real crystal may have lost at 300 K. Another order, even of nearly the same energy, can halve or double a heavy mass.", "Values are capped at 50 mₑ. A heavier mass is only rough, and the interpolation's noise can make it far too light.", "These masses can depend strongly on the U, and with the same U two codes differed by a quarter in one of our tests. Real carriers in such a crystal may hop as small polarons, which are left out.", "Coordinates of k are in the reciprocal axes of the conventional cell.", "The remaining notes are on the crystal's structure and ground state.", "In our tests on UO₂, CeO₂ and CeF₃, the gap in r²SCAN+U was about 1 to 3 eV too narrow (against the measured gaps in Chen and Kaltsoyannis, J. Phys. Chem. C 126, 11426, 2022; Lukens et al., Chemical Science, 2023; and Itoh et al., Journal of Luminescence, 2009).", "r²SCAN+U can choose the wrong magnetic order, or give one to a crystal that really has none."], "caution": "Some of these results are doubtful; see the notes after them.", "values": {"electron_mass_mₑ": "over 50", "electron_masses_by_direction_mₑ": {"along a": "over 50", "at 2° from c": "over 50", "normal to the ac plane": "over 50"}, "electron_density_of_states_mass_mₑ": 29, "effective_density_of_conduction_states_at_300_K_per_cm3": 3.9e+21, "conduction_bottom_at": "near k = (0.3, −0.33, 0.12)", "distance_to_the_next_conduction_band_of_its_spin_eV": 0.0, "distance_to_the_conduction_bottom_of_the_other_spin_eV": 0.85, "hole_mass_mₑ": "over 50", "hole_masses_by_direction_mₑ": {"at 18° from a": 42, "at 19° from c": "over 50", "normal to the ac plane": "over 50"}, "hole_density_of_states_mass_mₑ": 17, "effective_density_of_valence_states_at_300_K_per_cm3": 1.7e+21, "valence_top_at": "zone-boundary point k = (0, 0.5, 0)", "distance_to_the_next_valence_band_of_its_spin_eV": 0.0, "distance_to_the_valence_top_of_the_other_spin_eV": 1.93}, "structure": {"cell": {"a": 4.221, "b": 6.601, "c": 8.135, "alpha": 82.23, "beta": 89.12, "gamma": 72.21}, "sites": [["Ce", "2i", 0.2067, 0.0366, 0.2205], ["B", "2i", 0.1691, 0.348, 0.8529], ["B", "2i", 0.4336, 0.4396, 0.1932], ["O", "2i", 0.0956, 0.466, 0.1766], ["O", "2i", 0.1621, 0.1528, 0.9211], ["O", "2i", 0.3689, 0.7615, 0.792], ["O", "2i", 0.4815, 0.3722, 0.8185], ["Cl", "2i", 0.1471, 0.2013, 0.5436]], "relaxed_in": "r²SCAN+U (U = 1 eV on Ce)", "starting_structure": "a measured one from the Crystallography Open Database"}, "ground_state": {"method": "r²SCAN+U", "program": "dft", "energy_above_hull_meV_per_atom": 0, "magnetic_order": "ferromagnetic", "kind_of_order_is_decided_in_this_method": false}, "notes_on_the_results": {"notes": ["Electrons, whose edge lies at a point near k = (0.3, −0.33, 0.12): 53 mₑ along a, 110 at 2° from c and 940 normal to the ac plane, with a harmonic mean of 100. Their density-of-states mass, that of one band with both spins which would hold as many carriers as all their valleys do, is 29.0 mₑ. At the edge's own wavevector, the next band of its spin lies 0.06 eV higher. Among the states within 0.1 eV of the edge, that vertical distance falls to zero. The other spin's edge lies about 0.85 eV higher.", "Holes, whose edge lies at the zone-boundary point k = (0, 0.5, 0): 42.1 mₑ at 18° from a, 58 at 19° from c and 1700 normal to the ac plane, with a harmonic mean of 72. Their density-of-states mass, that of one band with both spins which would hold as many carriers as all their valleys do, is 16.9 mₑ. At the edge's own wavevector, the next band of its spin lies 0.07 eV lower. Among the states within 0.1 eV of the edge, that vertical distance falls to zero. The other spin's edge lies about 1.93 eV lower.", "HSE06 puts the conduction bottom at Γ, so the electrons' masses may differ from these.", "The gap of these bands, 1.96 eV, is well under HSE06's, 4.60, so their edges may be other states than the real ones, or have other shapes.", "The conduction band may be cerium's 4f, which r²SCAN misplaces.", "The remaining notes are on the crystal's structure and ground state.", "The magnetic order is undecided, since the lowest states are too close to rank with confidence.", "The gap depends on the order: in r²SCAN+U and on the same k-points, another state, with opposed spins and no net moment, has a gap that is 0.06 eV wider."], "on_the_method": {"known_error": "We have no test on magnets or on bands as narrow as its electrons' and holes', whose masses depend strongly on the functional and the U, and whose real carriers often hop as small polarons."}}, "run_times": {"this_property": ["r²SCAN+U single point with band energies, 5 runs (16 atoms, 180 k-points, spin-polarised): from 69 s (bands at 141 k-points) to 89 s (bands at 320 k-points) on 16 vCPUs (AMD EPYC), summing to 6.7 min.", "BoltzTraP2, band interpolation and Boltzmann transport (16 atoms, 8 bands, 141 irreducible k-points): 6 s on 4 vCPUs (AMD EPYC).", "Together these used 1.8 vCPU-hours."]}}